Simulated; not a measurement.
{"formula": "Zn5Ga2Al2", "space_group": "Imma", "property": "optical response and colour of a metal", "method": {"name": "r²SCAN", "program": "dft", "known_error": "In our tests on 21 metals, its reflectance near 633 nm missed the measured one by 4 percentage points in the median, but by 19 to 28 in copper, TiN and AuAl₂, and in an earlier test by 38 in VN."}, "notes": ["The spectrum is that of independent particles, without local fields or spin–orbit coupling. The free electrons' damping isn't calculated, but taken as 0.1 eV. The transitions between bands are smeared by 0.1 eV, and their lifetimes, which would smooth peaks and dips, are left out.", "A reflectance is a flat surface's at normal incidence, and the colour is that of its mirror reflection in daylight. They and ε are means over polarisations. The film is free-standing and has that mean ε, and the sunlight is AM1.5G. The sphere is far smaller than the wavelength, and a value for a range is a mean over photon energy.", "The lowest plasmon is taken as the first energy at which ε₁ rises through zero with an ε₂ under 2, or under 5 if that zero is sharp. The strongest peak of energy loss can lie far higher. Over 8 eV ε₁ often grazes zero, so the plasmon can be many eV wide, and another zero could have counted. Its energy hasn't been tested against measurement."], "values": {"unscreened_plasma_energy_of_free_electrons_eV": 7.02, "least_unscreened_plasma_energy_over_polarisations_eV": 6.59, "polarisation_of_plasmon_and_onset": "along c", "lowest_plasmon_eV": 13.48, "interband_onset_eV": null, "reflectance_percent": {"450 nm": 86, "550 nm": 85, "633 nm": 84, "650 nm": 84}, "permittivity_at_633_nm": {"ε1": -44, "ε2": 35}, "interband_ε2": {"0.5 eV": 176, "0.75 eV": 126, "1 eV": 80, "1.25 eV": 68, "1.5 eV": 60, "2 eV": 32, "3 eV": 9.1, "5 eV": 1.7}, "plasmonic_quality_−ε1/ε2_at_633_nm": 1.3, "colour_CIELAB": {"L*": 94, "a*": 0, "b*": -1, "C*": 1}, "sunlight_absorbed_by_an_opaque_piece_percent": 15, "daylight_through_a_10_nm_film_percent": 8, "width_of_hyperbolic_range_eV": 0.0, "absorption_of_a_small_sphere_in_water_um2_per_um3": {"400 to 700 nm": 4.1, "700 to 1350 nm": 1.4}, "mean_interband_ε2_from_800_to_2500_nm": 95}, "structure": {"cell": {"a": 8.422, "b": 13.564, "c": 5.106}, "sites": [["Zn", "4e", 0, 0.25, 0.886], ["Zn", "8g", 0.25, 0.0511, 0.25], ["Zn", "8h", 0, 0.1424, 0.4225], ["Ga", "4a", 0, 0, 0], ["Ga", "4c", 0.25, 0.25, 0.25], ["Al", "8g", 0.25, 0.6446, 0.25]], "relaxed_in": "r²SCAN", "starting_structure": "a calculated one from the Alexandria database"}, "ground_state": {"method": "r²SCAN", "program": "dft", "energy_above_hull_meV_per_atom": 111, "magnetic_order": "none"}, "notes_on_the_results": {"notes": ["The free electrons' plasma energy is 7.02 eV (6.7 along a, 6.6 along b and 7.7 along c). The plasmon is given for light polarised along c, where the crystal conducts best. With the transitions between bands, the lowest plasmon lies at 13.48 eV, where that polarisation's ε₁ rises through zero and ε₂, with the free electrons' part, is 0.41.", "For light polarised along c, the ε₂ of the transitions between bands is already over 1 at 0.3 eV, the lowest energy that is looked at, so no onset is given. A clear window, in which it stays under 1 just above the plasmon, is looked for only where the plasmon lies under 5 eV.", "At 633 nm, depending on the polarisation, it reflects 83% along a, 83% along b and 87% along c, a contrast of 5 points by the unrounded values.", "The absorption of a small sphere of it in water has no strong, clear peak between 0.5 and 5 eV, but rises to 44 μm² per μm³ by 5 eV. The sphere's plasmon needs ε₁ near −3.5 and a small ε₂."]}, "run_times": {"this_property": ["r²SCAN single point with independent-particle optics (18 atoms, 288 k-points, 144-point k-mesh for the optics, 185 bands, k·p interpolation between the k-points): 2.0 min on 16 vCPUs (Intel Xeon)."]}}